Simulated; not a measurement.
{"formula": "CeCr2B6", "space_group": "Immm", "property": "orbital make-up of the electronic states", "method": {"name": "r²SCAN, with Löwdin's projections of the states", "program": "our DFT code", "known_error": "In our tests on 61 crystals, our DFT code and VASP agreed within 0.05 eV on a centre and 1 point on a share nine times in ten, but another choice of orbitals often changes a share by 10 to 60% of itself, and typically moves a centre by 0.1 eV, or by 0.3 for an early metal's d and 0.7 for a metal's p."}, "notes": ["Our DFT code projects the states on free atoms' orbitals, made orthogonal by Löwdin's method, and our own script averages over energy, so counts and shares are approximate.", "A shell's centre is the mean energy of the middle 80% of its filled states, over all its element's atoms, and its marks are the means around their 10% and 90% points. Its count includes its share of the bonds, so a formally empty shell has one too.", "Energies are from the Fermi level, and states are counted down to −12 eV, or −17 for Ce 5d, Cr 3d and B 2p. A shell may have gaps between its marks, so its centre is a mean and needn't be a level. Weight in a distant band can pull a mark far out, and the centre too.", "Densities of states are of both spins, and are converged to about 5%, except beside narrow peaks and in dips. Those at the Fermi level are averaged over about 0.1 eV, so beside a steep edge they take in its tail.", "The rest of the states lies in shells that aren't named, such as most elements' outer s, or in no orbital, as between the atoms. Most metals' empty p shells aren't projected on, so their neighbours' counts and shares take in part of that weight.", "The d shell of Ce is wide enough to take in part of the neighbours' states, so its weight in the filled states and at the Fermi level can be too high.", "These states are calculated without spin–orbit coupling, which would split Ce 4f.", "The remaining notes are on the crystal's structure and ground state.", "r²SCAN leaves the 4f electron of trivalent Ce at the Fermi level, which can make an insulator a metal. A partly filled 4f shell has several states in r²SCAN, and a calculation can end in one that is up to 0.1 eV per atom above the lowest."], "structure": {"cell": {"a": 3.061, "b": 6.516, "c": 8.306}, "sites": [["Ce", "2a", 0, 0, 0], ["Cr", "4j", 0.5, 0, 0.3454], ["B", "4h", 0, 0.1418, 0.5], ["B", "8l", 0, 0.2367, 0.3034]], "relaxed_in": "r²SCAN", "starting_structure": "a calculated one from the Materials Project"}, "values": {"filled_shells": {"Ce 5d": {"electrons_per_atom": 2.2, "centre_eV": -3.89, "lower_mark_eV": -10.2, "upper_mark_eV": -0.8}, "Ce 4f": {"electrons_per_atom": 1.1, "centre_eV": -0.81, "lower_mark_eV": -3.3, "upper_mark_eV": -0.1}, "Cr 3d": {"electrons_per_atom": 5.1, "centre_eV": -2.78, "lower_mark_eV": -7.1, "upper_mark_eV": -0.4}, "B 2p": {"electrons_per_atom": 2.4, "centre_eV": -4.92, "lower_mark_eV": -9.7, "upper_mark_eV": -1.9}}, "states_at_the_fermi_level_per_eV_per_atom": 0.32, "mean_states_per_eV_per_atom_in_ranges_from_the_fermi_level": {"−1.5 to 0 eV": 0.4, "−0.3 to 0 eV": 0.47, "0 to 0.3 eV": 0.32, "0 to 1.5 eV": 1.22}, "shares_at_the_fermi_level_percent": {"Cr 3d": 51, "Ce 4f": 27, "B 2p": 15, "Ce 5d": 5, "the rest": 2}, "states_at_the_fermi_level_per_eV_per_atom_of_its_element": {"Ce 5d": 0.14, "Ce 4f": 0.78, "Cr 3d": 0.72, "B 2p": 0.069}}, "ground_state": {"method": "r²SCAN", "program": "our DFT code", "energy_above_hull_meV_per_atom": 0, "magnetic_order": "none"}, "notes_on_the_results": {"notes": ["Within 1.5 eV of the Fermi level the density of states, per eV and atom and averaged over about 0.1 eV, is highest (2.36) at +1.05 eV. It stays above half of that from +0.73 to +1.43 eV. Within 1.5 eV of the Fermi level it is lowest (0.21) at −1.40 eV."]}, "run_times": {"this_property": ["Our DFT code, r²SCAN single point with density of states (9 atoms, 13×13×13 k-mesh, 24×24×24 k-mesh for the density of states): 31 s on 16 vCPUs (AMD EPYC)."]}}